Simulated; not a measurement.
{"formula": "CaCuAg", "space_group": "P-6m2", "property": "Bader charges", "method": {"name": "r²SCAN, with Bader's analysis of the density", "program": "our DFT code", "known_error": "In our tests on over 100 crystals, our DFT code's and VASP's mean charges of an element differed by 0.01 e in the median, and by about 0.3 e at most, in perchlorates, where our DFT code's match a calculation with all the electrons."}, "notes": ["A Bader charge is not an oxidation state: in a salt it's usually smaller, and in an alloy it also counts how the atoms share the space.", "Our own script averages the atoms' charges, and gives any maximum of the density on a bond between two like atoms of a non-metal or metalloid to those atoms.", "Electrons between the atoms, as in an electride, count as an atom's unless the density has a maximum there."], "structure": {"cell": {"a": 4.441, "c": 3.76}, "sites": [["Ca", "1a", 0, 0, 0], ["Cu", "1d", "1/3", "2/3", 0.5], ["Ag", "1f", "2/3", "1/3", 0.5]], "relaxed_in": "r²SCAN", "starting_structure": "a calculated one from the Alexandria database"}, "values": {"mean_charges_e": {"Ca": 1.4, "Cu": -0.55, "Ag": -0.85}, "mean_basin_volumes_Å3": {"Ca": 14.5, "Cu": 22.2, "Ag": 27.6}}, "ground_state": {"method": "r²SCAN", "program": "our DFT code", "energy_above_hull_meV_per_atom": 88, "magnetic_order": "none"}, "run_times": {"this_property": ["Our DFT code, r²SCAN single point with Bader charges (3 atoms, 4,050 k-points): 32 s on 4 vCPUs (Intel Xeon)."]}}